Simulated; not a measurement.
{"formula": "Ag2BeSiSe4", "space_group": "I-4", "property": "point defect", "of": {"defect": "Be vacancy"}, "method": {"name": "r²SCAN supercell at one k-point, searched from several starting structures in PBEsol, corrected for its size, and set against HSE06's band edges", "program": "VASP 6.6.1, with our DFT code for the band edges and the permittivity, and pydefect 0.10.1 for the correction", "known_error": "This sort of defect wasn't checked systematically, but donors' levels deeper than 0.1 eV were 0.4 eV from measured ones on average, and anion vacancies' 0.6 eV; formation energies were 0.5 eV off for Schottky and Frenkel pairs, nearly all in halides, and a like calculation of neutral oxygen vacancies was 0.8 eV off."}, "notes": ["Charges from +2 to −2 were calculated, in a supercell of 48 atoms whose images lie 10.7 Å apart. There, at one mean-value k-point, away from Γ, VASP relaxed 25 defect structures with PBEsol, and then, with r²SCAN, the best at each charge that the defect held. A relaxation stops, often at its first step in the second functional, once it is predicted to gain under 4 meV more in the first or 8 meV in the second, and that gain is counted. One that runs out of steps may have up to 50 meV left. The size correction (after Kumagai and Oba) uses a static permittivity of 8.9 to 9.6 by axis.", "At a charge of 0 or above, the vacancy's holes can bond the anions around it in many ways. So further starting structures brought those anions together, or moved one towards the empty site. The most promising new structures, if any, were also relaxed in r²SCAN, and count where it finds them clearly lower. A still lower one isn't ruled out.", "The remaining notes are on the crystal's structure and ground state.", "r²SCAN puts Cu's and Ag's filled d levels too high, so such a compound's gap is typically 0.6 to 1.1 eV too narrow, and can close."], "caution": "Some of these results are doubtful; see the notes after them.", "values": {"host_band_gap_eV": 2.44, "stable_charges": [0, -1, -2], "further_charges_may_be_stable": true, "transition_levels": [{"charges": "0/-1", "above_valence_band_eV": null, "below_conduction_band_eV": null}, {"charges": "-1/-2", "above_valence_band_eV": null, "below_conduction_band_eV": null}], "formation_energy_with_fermi_level_at_valence_band_top_eV": {"+2": 1.91, "0": null, "-1": null, "-2": 2.46}, "formation_energy_with_fermi_level_in_mid_gap_eV": 0.02, "growth_for_these_energies": {"favours_the_defect": "most", "chemical_potentials_from_elements_at_0_K_eV": {"Be": -1.88}, "in_equilibrium_with": ["the phases into which the crystal would decompose, in its place", "elemental Se", "solid BeSe from the Materials Project"]}, "opposite_growth": {"chemical_potentials_from_elements_at_0_K_eV": {"Be": -1.34}, "in_equilibrium_with": ["the phases into which the crystal would decompose, in its place", "elemental Ag", "solid BeSe from the Materials Project", "solid Ag₈SiSe₆ from Alexandria", "solid SiSe₂ (structure by analogy)"], "adds_to_formation_energy_eV": 0.54}, "unpaired_electrons": {"0": 2, "-1": 1, "-2": 0}}, "structure": {"cell": {"a": 5.907, "c": 10.243}, "sites": [["Ag", "2a", 0, 0, 0], ["Ag", "2c", 0, 0.5, 0.25], ["Be", "2b", 0, 0, 0.5], ["Si", "2d", 0, 0.5, 0.75], ["Se", "8g", 0.1946, 0.2484, 0.6219]], "relaxed_in": "r²SCAN", "starting_structure": "a calculated one from the Alexandria database"}, "ground_state": {"method": "r²SCAN", "program": "our DFT code", "energy_above_hull_meV_per_atom": 17, "magnetic_order": "none"}, "notes_on_the_results": {"notes": ["Aligned by the mean electrostatic potential, HSE06's valence-band top lies 0.39 eV below r²SCAN's, and its conduction-band bottom 0.17 eV above r²SCAN's, whose gap is 1.87 eV with the supercell's settings. Unless it is said below, a deep level stays put while those edges move, so its depth changes by that edge's shift.", "At a charge of 0 the hole has a wide orbital made of the band's own states, so that hole's energy is counted from the valence-band top, and moves with it from r²SCAN to HSE06. It isn't clear whether one of its orbitals shifts with a band edge from r²SCAN to HSE06, which leaves its level (−1/−2) unsettled.", "At a charge of −2, its 4 nearest Se (at first 2.24 Å away) move about 0.05 Å inwards. At a charge of −1, with one unpaired electron and 37% of the atoms' spin on four Se, its 4 nearest Se (at first 2.24 Å away) move about 0.05 Å inwards. At a charge of 0, with two unpaired electrons, its 4 nearest Se (at first 2.24 Å away) move about 0.1 Å inwards.", "At a charge of +2 it or the atoms near it can rearrange, but the best such structure that was found misses being stable by 0.67 eV where it comes nearest: its 4 nearest Se (at first 2.24 Å away) move by up to 0.1 Å outwards and 0.4 Å inwards, and two Se have formed a bond of 2.49 Å.", "These energies put the crystal 17 meV per atom above its competing phases of other formulas, which is within the functional's error, so it is taken as level with them, which narrows the chemical potentials' range or fixes them.", "At a charge of −1 the defect can capture an electron from the conduction-band bottom, which frees 1.44 eV. Its luminescence isn't settled, since its level (−1/−2) turns on whether one of its orbitals moves with a band edge, which is in doubt, so these numbers are only for information. The atoms then move, by 1.8 amu^½ Å in mass-weighted distance, and give 0.12 eV to phonons, so the emission peaks at 1.32 eV. Of that relaxation, 0.07 eV is the correction for the cell's size, mostly for the ions' polarisation beyond it. The motion and its forces are only those within the cell. They relax too little within the cell for the phonons' energy to be told from noise, but by a classical estimate the band is 0.18 eV wide at half its height at 300 K. As it came, that energy is 35 meV, for a Huang–Rhys factor of 3.4, which is only for information. The two states' parabolas cross 3.7 eV up, which is the classical barrier to capture without light. Any error in HSE06's gap passes into these energies.", "These further numbers aren't settled. At a charge of −1 the search for a trapped hole found one that is bound by 0.91 eV, but only 16% of it lies on its leading atom. The distortion that traps the hole costs 0.13 eV, so that its light would peak at 1.40 eV.", "These numbers aren't settled, and are only for information. With the Fermi level at the valence-band top, the formation energy came out at 1.47 eV at a charge of +1, 1.24 eV at 0 and 1.46 eV at −1. Counted from the valence-band top, the runs put the level (0/−1) at 0.21 eV and the level (−1/−2) at 1.00 eV.", "With the Fermi level less than 1.21 eV below the conduction-band bottom its energy is below zero, so it would form until it had pushed the Fermi level back.", "Each charge's spin was chosen at a k-point that splits degenerate levels, and in PBEsol unless another came close there, so a higher one may be the true one. HSE06 often makes so wide a gap too narrow, by a few tenths of an eV or, in the widest, by over 2 eV, so levels may lie further from one edge or both than is given, and one just inside the true gap may be missed. The edges' error also passes into the formation energies of charged states, and of those with a shallow or localised carrier."]}, "run_times": {"this_property": ["Our DFT code, r²SCAN single point (8 atoms, 4×4×4 k-mesh): 11 s on 4 vCPUs (AMD EPYC).", "Our DFT code, HSE06 single point with band energies (8 atoms, 4×4×4 k-mesh, bands at 2 k-points): 35 s on 16 vCPUs (AMD EPYC).", "Our DFT code, r²SCAN single point with band energies (8 atoms, 5×5×5 k-mesh, bands at 4 k-points): 9 s on 4 vCPUs (AMD EPYC).", "Our DFT code, r²SCAN DFPT Γ-point phonons, permittivity and Born charges with their ground state (8 atoms, 5×5×5 k-mesh, further k-points of its own for the field's response): 58 s on 16 vCPUs (AMD EPYC).", "pydefect, finite-size charge corrections, 29 runs: 2 to 4 s each on 4 vCPUs, summing to 66 s.", "Its runs, timed or not, include those on the perfect crystal, and any on an element, but not those behind its hull of competing phases."]}}